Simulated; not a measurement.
{"formula": "Al5P3S3", "space_group": "Pmm2", "property": "Seebeck coefficient against doping and temperature", "of": {"carriers": "holes"}, "method": {"name": "Boltzmann equation at a constant relaxation time, on r²SCAN's bands with spin–orbit coupling", "program": "The DFT code and BoltzTraP2 26.3.1", "known_error": "In our only tests with gaps over 1 eV in r²SCAN, on three oxides and TiCoSb, whose gaps reach 2.2 eV, it fell short of all 14 measured coefficients, typically by a third. Our checks add no k-points between the lines that a note describes, so a value can occasionally be off by several times what they show, above all where many bands cross near an edge, as in a supercell."}, "notes": ["Each mass is that of one parabolic band with as many holes and the same conductivity or Seebeck coefficient.", "While one sign of carrier conducts, the coefficient depends on how the relaxation time changes with energy, and not on its length. The second set of values has scattering in proportion to the density of states, which in doped crystals missed measurements by more, nearly always falling short, and sometimes had the wrong sign.", "The highest power factor is sought among the dopings of 10¹⁷ to 10²¹ per cm³ that give the coefficient the carriers' own sign, and leave the Fermi level within 0.5 eV of the gap.", "Doping only moves the Fermi level in the static crystal's bands, which is crude at 10²¹ per cm³. Phonon drag and polarons are left out, and whether the crystal can be so doped or so heated isn't calculated.", "The remaining notes are on the crystal's structure and ground state.", "The gap in r²SCAN is typically 20 to 30% too narrow, by our tests."], "caution": "Some of these results are doubtful; see the notes after them.", "structure": {"cell": {"a": 3.793, "b": 11.369, "c": 5.44}, "sites": [["Al", "1a", 0, 0, 0], ["Al", "2g", 0, 0.3432, 0.0155], ["Al", "2h", 0.5, 0.171, 0.5041], ["P", "1c", 0.5, 0, 0.2571], ["P", "2g", 0, 0.1739, 0.7588], ["S", "1b", 0, 0.5, 0.7837], ["S", "2h", 0.5, 0.336, 0.2645]], "relaxed_in": "r²SCAN", "starting_structure": "a calculated one from the Alexandria database"}, "values": {"net_doping_per_cm3": [1e+18, 1e+19, 1e+20, 1e+21], "seebeck_coefficient_microvolt_per_K": {"300 K": [637, 439, 242, 49], "600 K": [686, 488, 289, 83], "900 K": [710, 512, 312, 107]}, "seebeck_coefficient_with_scattering_by_density_of_states_microvolt_per_K": {"300 K": [634, 436, 243, 77], "600 K": [708, 509, 312, 106], "900 K": [731, 532, 333, 121]}, "seebeck_coefficient_by_axis_microvolt_per_K": {"a": {"300 K": [639, 441, 244, 50], "600 K": [688, 489, 290, 83], "900 K": [711, 512, 313, 106]}, "b": {"300 K": [544, 346, 145, -54], "600 K": [593, 394, 194, null], "900 K": [650, 452, 257, null]}, "c": {"300 K": [584, 385, 183, -38], "600 K": [621, 422, 222, 47], "900 K": [686, 488, 293, 190]}}, "conductivity_over_relaxation_time_1e18_per_ohm_m_s": {"300 K": [0.019, 0.19, 1.9, 17], "600 K": [0.017, 0.17, 1.7, 16], "900 K": [0.017, 0.17, 1.6, 15]}, "conductivity_over_relaxation_time_by_axis_1e18_per_ohm_m_s": {"a": {"300 K": [0.054, 0.54, 5.4, 50], "600 K": [0.051, 0.51, 5.1, 47], "900 K": [0.049, 0.49, 4.9, 45]}, "b": {"300 K": [0.00034, 0.0033, 0.027, 0.041], "600 K": [0.00015, 0.0015, 0.013, 0.038], "900 K": [9.6e-05, 0.00095, 0.0087, null]}, "c": {"300 K": [0.002, 0.019, 0.18, 0.44], "600 K": [0.0011, 0.011, 0.1, 0.42], "900 K": [0.00083, 0.0082, 0.078, 0.55]}}, "undoped_seebeck_coefficient_microvolt_per_K": {"900 K": -669}, "undoped_seebeck_coefficient_with_scattering_by_density_of_states_microvolt_per_K": {"900 K": -985}, "undoped_seebeck_coefficient_by_axis_microvolt_per_K": {"a": {"900 K": -261}, "b": {"900 K": -1214}, "c": {"900 K": -1228}}, "undoped_conductivity_over_relaxation_time_1e18_per_ohm_m_s": {"900 K": 4.6e-05}, "undoped_conductivity_over_relaxation_time_by_axis_1e18_per_ohm_m_s": {"a": {"900 K": 8e-05}, "b": {"900 K": 2.3e-05}, "c": {"900 K": 3.7e-05}}, "undoped_carriers_of_each_sign_per_cm3": {"900 K": 630000000000000.0}, "fermi_level_below_the_valence_band_top_eV": {"300 K": [-0.13, -0.07, -0.01, 0.11], "600 K": [-0.31, -0.19, -0.07, 0.12], "900 K": [-0.5, -0.32, -0.14, 0.11]}, "conductivity_mass_in_electron_masses": {"300 K": [1.5, 1.5, 1.5, 1.7], "600 K": [1.6, 1.6, 1.6, 1.8], "900 K": [1.7, 1.7, 1.7, 1.8]}, "seebeck_mass_in_electron_masses": {"300 K": [3.0, 3.0, 2.9, 1.7], "600 K": [2.2, 2.2, 2.2, 1.4], "900 K": [1.8, 1.8, 1.7, 1.3]}, "highest_power_factor_over_relaxation_time_1e10_W_per_m_K2_s": {"300 K": 12, "600 K": 19, "900 K": 23}, "doping_at_that_power_factor_per_cm3": {"300 K": 2e+20, "600 K": 3e+20, "900 K": 4e+20}, "seebeck_coefficient_at_that_power_factor_microvolt_per_K": {"300 K": 171, "600 K": 184, "900 K": 184}, "gap_of_these_bands_eV": 1.99}, "ground_state": {"method": "r²SCAN", "program": "dft", "energy_above_hull_meV_per_atom": 11, "magnetic_order": "none"}, "notes_on_the_results": {"notes": ["The bands have a gap of 1.99 eV, against a gap of 1.99 eV without spin–orbit coupling.", "Within 0.3 eV of their top, the valence bands have maxima at Γ (one valley).", "The sums count the calculated bands' states within 1.2 eV of the band edges, with BoltzTraP2's limit on the Fermi function's argument (fd._FD_XMAX) set to 60. For the second set, our script finds the mean squared velocity at each energy in bins of 0.005 meV, on up to eight randomly shifted k-meshes.", "BoltzTraP2 interpolated the bands from 307 k-points that symmetry leaves distinct, and misses further points near the edges by about 1 meV. The crystal's lattice planes lie up to 11.4 Å apart, so each k-point near a band edge was put on a line of 12 across the zone, at right angles to those planes. As a check, the sums were repeated with lines of half as many, and with a Fourier series that is smoother from one line to the next, each time with other random shifts. That changes the given tables of Seebeck coefficients and conductivities by 4% or less, with a coefficient's size taken as at least 86 μV/K and at most 500. Any that it changes by over 5%, or doesn't give, is null, as is an axis's coefficient wherever its conductivity is. So is any mass or power factor that rests on one, or itself changes by over 10%, or whose best doping isn't settled.", "The undoped values hang on the gap, and the coefficient above all on the assumption that electrons and holes have the same relaxation time. At 900 K they hold only for a perfect crystal, since a real one's defects can outnumber so few carriers. At 300 and 600 K so few carriers cross the gap that they aren't given.", "The values without an axis are for grains of all orientations side by side. It can conduct under 5% as well along b and along c as it does at best, so the coefficient there is of little use."]}, "run_times": {"this_property": ["r²SCAN+SOC single point with band energies, 3 runs (11 atoms, 40 k-points): from 7 s (bands at 53 k-points) to 17 s (bands at 42 k-points) on 16 vCPUs, summing to 35 s.", "r²SCAN+SOC single point with band energies (11 atoms, 40 k-points, bands at 157 k-points): 49 s on 16 vCPUs (Intel Xeon).", "BoltzTraP2, band interpolation and Boltzmann transport, 3 runs (11 atoms, 18 bands): from 22 s (307 irreducible k-points) to 25 s (227 irreducible k-points) on 4 vCPUs (AMD EPYC), summing to 70 s.", "BoltzTraP2, band interpolation and search for valleys (11 atoms, 18 bands, 156 irreducible k-points): 2 s on 4 vCPUs (Intel Xeon).", "Together these used 27 vCPU-minutes."]}}